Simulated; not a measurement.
{"material": "amorphous SiO₂/largely crystalline HfO₂ with an oxide layer of 75% Al and 25% Sc", "family": "dipole layers between amorphous silica and largely crystalline hafnia", "design": {"dopant": "Sc", "codopant": "Al", "share": 75}, "added_cations_1e14_per_cm2": {"Al": 5.44, "Sc": 1.81}, "method": "Learned potentials made this structure. NEP89 quenched the two films, and PET-MAD relaxed them, and then, with every mass set to 25 u, melted the middle of the stack at 5000 K, held it at 3200 K for 4.5 ps, cooled it to 1400 K in 9 ps and then to 100 K, and relaxed it. r²SCAN at 500 eV (PAW, Γ point, dipole correction) then relaxed it for up to 12 steps, towards 0.12 eV/Å. Atoms tagged 0 stayed where the potentials put them, and those tagged 2 moved as one body. The undoped stacks' and crystalline oxides' values were calculated beforehand in the DFT code, with the same PAW files. A threshold shift is the vacuum step of a blank, which is the same stack with a layer of HfO₂, less this stack's.", "check_against_measurements": "This method missed its check: for six elements, differences between mean shifts were 0.32 V off, where 0.25 was allowed and predicting no change gives 0.44. That supports a large change's direction, and not its size. The other quantities are unchecked. Measured with Al alone, in other stacks: +40 mV for each 10¹⁴/cm² (Suarez-Segovia et al., IEEE Electron Device Letters), and +0.12 V for 0.56 nm of its oxide (Zheng et al., IEEE Transactions on Electron Devices, 2022). Measured with Sc alone, in other stacks: −0.05 V for a whole film of its oxide, with fixed charge taken out (Adachi et al., ECS Transactions 11(4), 157, 2007).", "limits": "There is no silicon channel, gate metal or fixed charge, and the layer was put at the interface by hand. The potentials have no explicit long-range electrostatics. PET-MAD's energies favour large dipoles more than r²SCAN's do, so it probably exaggerates differences between layers. The slab's free faces can set its gap. The melt's height is fixed by an assumed volume for each oxide, which the added thickness mostly repeats.", "note": "This is one small glass. Its step scatters from glass to glass by 0.6 to 1.2 V, depending on the layer, so only the mean of many is a prediction. A state's shares are as the DFT code divides it among the atoms, and another division would give other shares.", "zero_of_the_shifts": "The blank only adds HfO₂ to HfO₂, which should shift nothing, yet its vacuum step lies 0.26 ± 0.05 V from that of the stack with no layer, for an unknown cause. So the zero of these shifts is unsure by about that much, and those from the blank were mostly more negative than the measured ones.", "threshold_shift_of_all_cells_V": {"mean": 0.098, "standard_error": 0.076, "cells": 128, "mean_from_the_stack_with_no_layer": 0.363}, "r2SCAN": {"vacuum_step_hafnia_less_silica_eV": -1.046, "slab_gap_eV": 4.5, "highest_filled_state_shares": {"Si": 0.0, "O": 0.95, "Hf": 0.03, "Al": 0.02, "Sc": 0.0}, "lowest_empty_state_shares": {"Si": 0.0, "O": 0.4, "Hf": 0.6, "Al": 0.0, "Sc": 0.0}, "threshold_shift_V": -0.194, "largest_force_left_eV_per_angstrom": 0.119, "dopants": {"Al": {"effective_coordination_number": 4.32, "oxygen_bond_angstrom": 1.806, "share_of_its_oxygens_on_Si": 0.29, "share_of_its_oxygens_on_Hf": 0.53}, "Sc": {"effective_coordination_number": 5.0, "oxygen_bond_angstrom": 2.096, "share_of_its_oxygens_on_Si": 0.09, "share_of_its_oxygens_on_Hf": 0.82}}, "Si_O_Si_bridges": 45, "oxygens_on_one_Si": 6, "O_O_bonds": 0}, "structure_from_the_learned_potentials": {"cell_angstrom": [10.5, 10.5, 28.0], "elements": "Si Si O O O O Si Si O Si Si Si O O Si O O O O O Si Si Si O Si Si O O Si Si O Si O O O O O Si Si O O O O O O O O O O O Si O Si O O O Si O O O Si O O O O O O O O Si Si O O O O O Hf Hf Hf O O O Hf O O O O O Hf O Hf O Hf O O O O Hf O O Hf O Hf Hf Hf O O Hf Hf O Hf O O O O O Hf O O O O O Hf Hf Hf O Hf O Hf O O O O O O Hf O O O O O Hf O Hf O Al Al O O Al O O O Sc Al O O Al Sc Al O O O O", "tags": "11101110100010000010101010011111000100001110011001001010010111100110010111211111121212222121212112221222111211222212111221212112221111222222112111111111111111111111", "positions_angstrom": [[1.499, 0.438, 11.877], [8.199, 1.034, 9.09], [2.149, 5.826, 9.445], [2.651, 1.291, 7.037], [2.746, 0.337, 12.876], [8.417, 8.978, 12.087], [4.343, 8.049, 11.933], [8.625, 1.405, 5.928], [7.143, 6.736, 12.525], [2.862, 2.906, 6.968], [1.826, 6.92, 8.32], [10.411, 3.842, 5.878], [4.748, 6.571, 11.34], [6.499, 3.457, 7.201], [7.624, 4.631, 7.245], [4.256, 3.054, 6.046], [7.015, 5.874, 6.421], [8.949, 10.359, 5.505], [3.656, 7.958, 13.363], [7.37, 8.236, 5.379], [9.176, 10.39, 11.837], [3.783, 0.12, 7.075], [2.732, 4.362, 9.787], [3.461, 9.398, 6.044], [7.165, 8.122, 11.62], [7.291, 8.768, 8.586], [8.755, 1.414, 7.571], [1.988, 1.611, 15.418], [9.536, 5.209, 12.594], [7.92, 4.092, 10.166], [0.272, 4.224, 13.106], [5.187, 5.048, 11.475], [2.096, 7.242, 5.174], [6.136, 8.044, 7.696], [7.091, 1.838, 5.442], [2.794, 3.447, 13.176], [9.135, 4.276, 6.791], [0.604, 6.722, 5.662], [6.324, 7.329, 6.232], [3.176, 3.6, 8.426], [0.849, 1.891, 12.168], [0.231, 9.969, 12.205], [7.882, 2.498, 9.797], [7.843, 4.937, 8.809], [9.776, 2.42, 5.296], [7.348, 7.942, 9.998], [1.576, 8.398, 8.982], [1.421, 3.504, 6.461], [3.222, 7.095, 7.497], [9.145, 4.722, 11.08], [3.409, 7.758, 6.019], [8.639, 8.682, 7.627], [6.922, 5.594, 13.674], [4.869, 7.239, 5.51], [3.396, 8.66, 10.806], [10.0, 7.893, 5.397], [8.78, 8.806, 5.978], [1.927, 0.217, 10.32], [7.026, 10.352, 8.834], [6.58, 4.465, 10.98], [1.446, 3.366, 12.304], [5.429, 4.798, 13.163], [1.571, 3.804, 10.753], [5.224, 0.85, 6.85], [3.758, 9.966, 8.536], [9.942, 6.705, 13.074], [4.049, 4.227, 10.728], [0.204, 5.249, 5.041], [0.657, 6.54, 7.279], [2.662, 9.446, 9.624], [5.748, 2.313, 6.329], [9.135, 0.335, 10.243], [3.578, 4.944, 15.512], [6.072, 2.4, 19.256], [7.916, 2.41, 22.953], [9.065, 9.077, 18.452], [7.529, 5.897, 17.04], [5.004, 4.325, 18.834], [5.238, 7.678, 18.791], [6.328, 5.953, 19.304], [4.667, 2.276, 14.573], [2.666, 5.914, 22.947], [10.331, 7.542, 18.858], [10.357, 2.412, 22.896], [0.673, 0.463, 17.257], [7.918, 5.908, 22.948], [2.659, 9.413, 22.951], [10.311, 7.665, 20.94], [9.062, 7.661, 22.526], [1.519, 9.311, 15.028], [6.475, 9.409, 21.426], [0.949, 2.36, 19.212], [9.063, 0.658, 22.528], [0.95, 5.783, 19.325], [7.588, 4.156, 21.137], [6.616, 7.764, 17.271], [8.918, 7.384, 16.032], [3.809, 0.66, 22.526], [5.061, 0.659, 20.942], [7.59, 0.657, 21.14], [2.056, 2.243, 17.476], [5.062, 7.658, 20.939], [3.809, 7.662, 22.523], [3.812, 4.161, 22.528], [9.883, 0.546, 18.801], [6.27, 9.481, 19.314], [0.9, 3.966, 17.051], [1.226, 5.914, 21.42], [8.014, 9.214, 16.612], [3.191, 0.695, 17.926], [6.476, 5.908, 21.425], [7.589, 7.661, 21.138], [5.061, 4.16, 20.943], [10.313, 0.66, 20.94], [0.948, 9.423, 19.338], [10.358, 5.913, 22.893], [2.563, 6.138, 16.665], [9.552, 9.817, 15.206], [3.83, 9.07, 18.829], [2.339, 7.665, 21.132], [2.34, 0.664, 21.135], [3.934, 6.085, 18.286], [6.474, 2.406, 21.426], [7.407, 2.443, 17.381], [1.223, 9.414, 21.421], [8.937, 2.536, 18.832], [4.949, 0.472, 18.847], [10.353, 9.414, 22.896], [1.226, 2.413, 21.423], [2.664, 2.413, 22.952], [6.694, 5.949, 15.178], [8.816, 4.157, 16.707], [9.013, 5.981, 18.511], [6.32, 4.251, 17.326], [5.1, 9.409, 22.894], [9.062, 4.158, 22.524], [5.106, 2.409, 22.9], [5.108, 5.913, 22.899], [7.911, 9.41, 22.959], [2.34, 4.163, 21.137], [3.502, 3.356, 18.115], [10.161, 4.206, 18.711], [10.312, 4.159, 20.938], [10.477, 7.693, 14.804], [1.081, 7.661, 17.343], [0.535, 0.41, 15.448], [3.303, 8.882, 14.787], [9.948, 1.863, 15.086], [8.296, 4.692, 13.566], [5.748, 0.935, 15.363], [8.542, 0.939, 12.854], [4.239, 10.367, 15.026], [7.029, 10.164, 15.108], [2.225, 9.352, 17.695], [3.279, 1.197, 14.296], [7.243, 2.101, 15.335], [8.382, 0.614, 17.38], [4.126, 3.934, 14.25], [10.258, 3.848, 15.363], [8.423, 0.917, 14.605], [5.759, 8.858, 11.945], [5.777, 1.065, 17.138], [3.406, 7.895, 16.25], [0.912, 6.054, 15.317]]}, "structure_after_r2SCAN": {"cell_angstrom": [10.5, 10.5, 28.0], "elements": "Si Si O O O O Si Si O Si Si Si O O Si O O O O O Si Si Si O Si Si O O Si Si O Si O O O O O Si Si O O O O O O O O O O O Si O Si O O O Si O O O Si O O O O O O O O Si Si O O O O O Hf Hf Hf O O O Hf O O O O O Hf O Hf O Hf O O O O Hf O O Hf O Hf Hf Hf O O Hf Hf O Hf O O O O O Hf O O O O O Hf Hf Hf O Hf O Hf O O O O O O Hf O O O O O Hf O Hf O Al Al O O Al O O O Sc Al O O Al Sc Al O O O O", "tags": "11101110100010000010101010011111000100001110011001001010010111100110010111211111121212222121212112221222111211222212111221212112221111222222112111111111111111111111", "positions_angstrom": [[1.453, 0.351, 11.749], [8.219, 0.999, 9.075], [2.134, 5.822, 9.444], [2.651, 1.291, 7.037], [2.736, 0.203, 12.679], [8.428, 8.843, 12.024], [4.345, 7.938, 11.817], [8.625, 1.405, 5.928], [7.116, 6.611, 12.45], [2.862, 2.906, 6.968], [1.826, 6.92, 8.32], [10.411, 3.842, 5.878], [4.785, 6.501, 11.154], [6.499, 3.457, 7.201], [7.624, 4.631, 7.245], [4.256, 3.054, 6.046], [7.015, 5.874, 6.421], [8.949, 10.359, 5.505], [3.644, 7.727, 13.227], [7.37, 8.236, 5.379], [9.175, 10.251, 11.737], [3.783, 0.12, 7.075], [2.668, 4.337, 9.771], [3.461, 9.398, 6.044], [7.153, 8.016, 11.575], [7.291, 8.768, 8.586], [8.755, 1.414, 7.571], [1.922, 1.369, 15.197], [9.489, 5.122, 12.542], [7.895, 4.038, 10.128], [0.185, 4.075, 13.006], [5.15, 4.97, 11.388], [2.096, 7.242, 5.174], [6.136, 8.044, 7.696], [7.091, 1.838, 5.442], [2.719, 3.345, 13.043], [9.135, 4.276, 6.791], [0.604, 6.722, 5.662], [6.324, 7.329, 6.232], [3.176, 3.6, 8.426], [0.781, 1.782, 12.057], [0.228, 9.848, 12.103], [7.909, 2.447, 9.784], [7.843, 4.937, 8.809], [9.776, 2.42, 5.296], [7.338, 7.889, 9.954], [1.547, 8.393, 8.944], [1.421, 3.504, 6.461], [3.222, 7.095, 7.497], [9.1, 4.686, 11.027], [3.409, 7.758, 6.019], [8.639, 8.682, 7.627], [6.864, 5.461, 13.585], [4.869, 7.239, 5.51], [3.387, 8.619, 10.741], [10.0, 7.893, 5.397], [8.78, 8.806, 5.978], [1.867, 0.194, 10.191], [7.026, 10.352, 8.834], [6.51, 4.334, 10.885], [1.37, 3.258, 12.196], [5.373, 4.692, 13.059], [1.467, 3.743, 10.655], [5.224, 0.85, 6.85], [3.758, 9.966, 8.536], [9.911, 6.585, 13.051], [3.949, 4.169, 10.74], [0.204, 5.249, 5.041], [0.657, 6.54, 7.279], [2.646, 9.42, 9.577], [5.748, 2.313, 6.329], [9.174, 0.233, 10.156], [3.518, 4.706, 15.385], [5.998, 2.134, 18.99], [7.847, 2.138, 22.665], [8.95, 8.847, 18.255], [7.405, 5.66, 16.957], [4.904, 4.055, 18.563], [5.086, 7.431, 18.513], [6.266, 5.703, 18.976], [4.608, 2.064, 14.376], [2.597, 5.642, 22.659], [10.211, 7.295, 18.572], [10.289, 2.14, 22.608], [0.596, 0.212, 17.027], [7.849, 5.636, 22.66], [2.59, 9.141, 22.662], [10.242, 7.393, 20.651], [8.994, 7.389, 22.238], [1.526, 9.104, 14.89], [6.407, 9.137, 21.138], [0.869, 2.085, 18.964], [8.994, 0.386, 22.24], [0.914, 5.556, 18.977], [7.52, 3.884, 20.848], [6.488, 7.552, 17.041], [8.843, 7.136, 15.976], [3.741, 0.388, 22.238], [4.993, 0.387, 20.653], [7.522, 0.385, 20.852], [1.963, 1.976, 17.23], [4.993, 7.386, 20.651], [3.741, 7.39, 22.235], [3.743, 3.889, 22.24], [9.796, 0.296, 18.549], [6.174, 9.216, 19.037], [0.814, 3.683, 16.828], [1.157, 5.642, 21.132], [7.897, 8.97, 16.409], [3.122, 0.432, 17.639], [6.407, 5.636, 21.137], [7.521, 7.389, 20.85], [4.993, 3.888, 20.655], [10.244, 0.388, 20.652], [0.874, 9.119, 19.056], [10.29, 5.641, 22.605], [2.436, 5.815, 16.526], [9.514, 9.547, 15.038], [3.713, 8.837, 18.602], [2.271, 7.393, 20.844], [2.272, 0.392, 20.846], [3.815, 5.804, 18.127], [6.406, 2.134, 21.138], [7.327, 2.195, 17.175], [1.154, 9.142, 21.133], [8.855, 2.258, 18.622], [4.862, 0.208, 18.582], [10.285, 9.142, 22.607], [1.158, 2.141, 21.135], [2.596, 2.141, 22.664], [6.603, 5.784, 15.082], [8.737, 3.933, 16.582], [8.917, 5.713, 18.396], [6.212, 3.97, 17.069], [5.032, 9.137, 22.605], [8.994, 3.886, 22.235], [5.038, 2.137, 22.612], [5.04, 5.641, 22.611], [7.842, 9.138, 22.67], [2.272, 3.891, 20.848], [3.406, 3.089, 17.863], [10.066, 3.939, 18.461], [10.244, 3.887, 20.65], [10.478, 7.466, 14.85], [0.892, 7.476, 16.965], [0.475, 0.171, 15.224], [3.285, 8.617, 14.661], [9.888, 1.63, 14.923], [8.244, 4.56, 13.492], [5.712, 0.709, 15.126], [8.5, 0.809, 12.709], [4.207, 10.121, 14.84], [6.989, 9.941, 14.861], [2.133, 9.126, 17.421], [3.246, 0.957, 14.137], [7.178, 1.891, 15.134], [8.323, 0.374, 17.117], [4.076, 3.734, 14.094], [10.144, 3.644, 15.171], [8.367, 0.706, 14.452], [5.751, 8.759, 11.905], [5.726, 0.78, 16.896], [3.319, 7.595, 16.11], [0.813, 5.692, 15.185]]}, "run_times": ["melt and quench of 2 cells with the learned potential PET-MAD, 64 runs (164 atoms): 2,439 to 7,395 s each on 4 vCPUs (AMD EPYC, Intel Xeon).", "r²SCAN relaxation, 128 runs (164 atoms): 96 to 941 s each on 16 vCPUs (AMD EPYC, Intel Xeon).", "HSE06 single point, 4 runs (164 atoms): 360 to 808 s each on 16 vCPUs (AMD EPYC, Intel Xeon)."]}